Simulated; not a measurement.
{"property": "XPS core-level shifts at a defect", "host": "wurtzite AlN", "formula": "AlN", "space_group": "P6_3mc", "defect": "C on a site of Al", "symbol": "C_Al(-1)", "charge": -1, "series": ["Core-level shifts of C in wurtzite AlN", "Core-level shifts of the host's atoms around a guest on a site of Al in wurtzite AlN"], "method": "Every value is calculated by DFT, and not measured, in the plane-wave PAW program VASP 6.6.1. The cell has 160 sites, on a lattice from r²SCAN in our DFT code, with one mean-value k-point, a cutoff of 410 eV and the PAW files Al_GW, C and N. The start is the lowest state of this charge in an earlier search of many sites, shapes and spins, in r²SCAN and HSE06. Its relaxation is in the meta-GGA r²SCAN, as a closed shell. That state's bonds, charges and core levels are used to choose at most three atoms, within 5.5 Å of the defect. On that structure, r²SCAN, the screened hybrid HSE06 and the GGA PBEsol give each one's binding energy as the difference of two total energies (ΔSCF), without and with a whole core hole. Its electron leaves the cell, the valence electrons relax, and the atoms and the other core electrons are held. The hole has no spin, and there is no spin–orbit coupling. Such an energy holds a constant of the PAW file, so only its shift is given, from a reference in the same supercell. Our own code aligns each cell with the perfect one by its far atoms' core levels, and takes out the potential of a charged defect's images, as Kumagai and Oba's point charges (Phys. Rev. B 89, 195205) in the crystal's calculated static permittivity. Bader charges are from critic2, with the smooth valence density summed in the whole density's basins, so they can differ from all-electron ones. The warm-ups start from neutral atoms' density, which in a charged cell draws a harmless warning from VASP's mixer (BRMIX).", "definitions": "A positive shift is to a higher binding energy. It's that between two peaks of one sample, with one Fermi level, in the limit of few defects. A defect that moves the Fermi level also moves all the peaks together, which isn't counted. A charged defect's own potential is counted, with no screening by free carriers or by a nearby defect of the other sign. The initial-state part is from the Kohn–Sham core level in the ground state, and the screening part is the rest, which is negative where the electrons screen the hole better than at the reference. The final state is the one that an SCF with a closed shell reached, and there are no satellites, widths or intensities. Few atoms lie beside a dilute defect, so a shift doesn't show that its peak could be seen. A small v is a vacancy.", "lab_check": "This method missed its lab check, whose mark was a mean miss of 25%. On 36 shifts of a host's atom with one or two known bonds changed, r²SCAN's mean miss was 0.63 eV, or 56% of the measured shifts' mean size (59% in HSE06 and 52% in PBEsol). Of the 34 that were measured at 0.3 eV or more, it gave 33 the right sign and 1 almost no shift, but it gave the smaller shift of Si–H in silicon the wrong sign. All are lines of O, C, Si, Ge or As, so no metal's line was checked, and none was measured at a lone defect in a bulk crystal. They are of the same bond at a surface, at an interface or in a film, where its strain, screening and charge differ. Our shift was too large in 13 of the 14 where our defect was charged (mostly O–H), and too small in 15 of the 22 where it was neutral. On 6 shifts between two forms of a guest, mostly in heavily doped or implanted samples, r²SCAN's mean miss was 2.55 eV (89%), with every sign right. Most of that miss is from two shifts in SiO₂ between forms of opposite charge, which it made about 2.5 times too large.", "known_error": "In our tests in r²SCAN, a cell about twice as large moved 35 shifts at 16 charged defects by a mean 0.02 eV (1.5% of their mean size) and at most 0.08, and 12 shifts at 6 neutral ones by a mean 0.04 eV (6%) and at most 0.15, at a deep defect in silicon. A cutoff of 600 eV with harder PAW files for the light elements moved 20 shifts by a mean 0.01 eV (0.7%). Like atoms' core levels in the perfect cells differ by up to 0.04 eV, and mostly by under 0.01, so a shift of under 0.1 eV means little. Searching 47 defects again, with three times the random moves, found a state that was over 0.1 eV lower at 5 of their 154 stable charges (3%), all in oxides.", "notes": ["In our tests on a few gas molecules, the frozen core of this PAW file for Al put two Al 2p shifts a mean 0.15 eV (12%) off all-electron ΔSCF's in PySCF."], "lines": [{"line": "C 1s", "atom": "C1", "which": "the defect's own C", "neighbours_in_r²SCAN": "3 N at 1.58 to 1.59 Å and 2 Al at 2.21 to 2.23 Å", "Bader_charge_in_r²SCAN_e": 0.18, "against": "the line of C_N(-1) in the same crystal", "shift_eV": {"r²SCAN": 5.5, "HSE06": 5.52, "PBEsol": 5.22}, "agreement_between_methods": "The three methods agree on the sign. They span 0.30 eV, or 6% of their mean size.", "parts_in_r²SCAN_eV": {"initial_state": 5.35, "screening": 0.15}, "alignment_and_images_included_in_r²SCAN_eV": -0.04, "reference_sites_in_r²SCAN": [{"neighbours": "4 Al at 1.89 to 1.91 Å", "Bader_charge_e": -2.94}]}, {"line": "N 1s", "atom": "N4", "which": "the N whose bonds the defect changes most, or one of several such, which is on or near a site of its own, 1.6 Å from the nearest part of the defect", "neighbours_in_r²SCAN": "1 C at 1.59 Å and 3 Al at 1.91 to 1.93 Å", "Bader_charge_in_r²SCAN_e": -1.92, "against": "the line of N in the perfect crystal", "shift_eV": {"r²SCAN": 0.11, "HSE06": 0.13, "PBEsol": 0.16}, "agreement_between_methods": "The three methods agree on the sign. They span 0.05 eV, or 38% of their mean size.", "parts_in_r²SCAN_eV": {"initial_state": 0.37, "screening": -0.26}, "alignment_and_images_included_in_r²SCAN_eV": -0.45, "reference_sites_in_r²SCAN": [{"neighbours": "4 Al at 1.89 to 1.90 Å", "Bader_charge_e": -2.4}]}, {"line": "Al 2p", "atom": "Al5", "which": "the Al whose bonds the defect changes most, or one of several such, which is on or near a site of its own, 2.2 Å from the nearest part of the defect", "neighbours_in_r²SCAN": "4 N at 1.88 to 1.96 Å and 1 C at 2.21 Å", "Bader_charge_in_r²SCAN_e": 2.4, "against": "the line of Al in the perfect crystal", "shift_eV": {"r²SCAN": -0.65, "HSE06": -0.66, "PBEsol": -0.66}, "agreement_between_methods": "The three methods agree on the sign. They span 0.01 eV, or 2% of their mean size.", "parts_in_r²SCAN_eV": {"initial_state": -0.54, "screening": -0.11}, "alignment_and_images_included_in_r²SCAN_eV": -0.44, "reference_sites_in_r²SCAN": [{"neighbours": "4 N at 1.89 to 1.90 Å", "Bader_charge_e": 2.4}]}], "structure_in_r²SCAN": {"shape": "One C lies 0.98 Å from a 4-fold site of Al, with 3 N at 1.58 to 1.59 Å and 2 Al at 2.21 to 2.23 Å.", "largest_force_eV_per_Å": 0.03, "triplet_above_the_closed_shell_at_this_structure_and_k_point_eV": 3.31, "nearest_and_most_shifted_atoms": {"columns": "atom, x, y and z (Å from the defect's middle), Bader charge (e), and initial-state shift (eV; Al 2p, C 1s and N 1s) from its own site in the perfect crystal, or for one of the defect's own atoms from its reference", "rows": ["C1 0.000 0.000 0.000 +0.18 +5.35", "N2 -0.670 -0.385 1.378 -1.92 +0.55", "N3 -0.773 1.129 -0.813 -1.92 +0.40", "N4 0.580 -1.238 -0.816 -1.92 +0.37", "Al5 2.172 -0.354 -0.224 +2.40 -0.54", "Al6 0.783 2.077 -0.229 +2.40 -0.49", "Al7 0.781 -1.341 2.192 +2.39 -0.31", "Al8 -0.771 1.350 2.190 +2.39 -0.31", "N9 2.374 1.377 -0.930 -2.40 -0.75", "N10 0.778 2.260 1.662 -2.40 -0.52", "N11 2.343 -0.454 1.668 -2.40 -0.53", "Al12 0.667 -1.324 -2.735 +2.39 -0.29", "N13 -2.579 -1.482 -0.915 -2.32 -2.07", "Al14 -0.812 1.247 -2.735 +2.39 -0.28", "Al15 -2.345 2.103 -0.276 +2.40 -0.14", "Al16 0.644 -3.087 -0.276 +2.40 -0.15", "N17 -0.862 -0.493 -3.391 -2.40 -0.61", "Al18 -2.407 -1.382 -2.712 +2.40 -0.95", "Al19 -2.418 -3.165 -0.323 +2.40 -1.06", "Al20 -3.959 -0.505 -0.324 +2.40 -1.05", "N21 -2.381 -3.179 -3.381 -2.40 -0.55"]}, "references": {"C_N(-1)": "One C lies on a 4-fold site of N, with 4 Al at 1.89 to 1.91 Å."}, "primitive_cell_Å": ["3.1071 0.0000 0.0000", "-1.5536 2.6908 0.0000", "0.0000 0.0000 4.9789"], "supercell_matrix": [[-4, 0, 0], [1, -2, 2], [2, 5, 0]], "nearest_image_Å": 12.4}, "run_times": ["r²SCAN relaxation in VASP, with core levels and a triplet's single point, 2 runs (160 atoms): 406 to 911 s each on 16 vCPUs (AMD EPYC).", "r²SCAN relaxation of the perfect cell in VASP, with core levels (160 atoms): 205 s on 16 vCPUs (AMD EPYC).", "r²SCAN single point in VASP, and its Bader charges in critic2, 3 runs (160 atoms): 245 to 312 s each on 16 vCPUs (AMD EPYC).", "r²SCAN single points without a core hole and with each, in VASP, from a semilocal warm-up, 4 runs (160 atoms): 252 to 851 s each on 16 vCPUs (AMD EPYC).", "HSE06 single point without a core hole, in VASP, from a semilocal warm-up, 3 runs (160 atoms): 455 to 636 s each on 16 vCPUs (AMD EPYC, Intel Xeon).", "HSE06 single point with a core hole, in VASP, from a semilocal warm-up, 6 runs (160 atoms): 328 to 599 s each on 16 vCPUs (AMD EPYC, Intel Xeon).", "PBEsol single points without a core hole and with each, in VASP, from a semilocal warm-up, 4 runs (160 atoms): 89 to 336 s each on 16 vCPUs (AMD EPYC, Intel Xeon).", "PBEsol single point without a core hole, in VASP, from a semilocal warm-up (160 atoms): 59 s on 16 vCPUs (Intel Xeon)."]}